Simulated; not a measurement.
{"formula": "ZrSiS", "space_group": "P4/nmm", "property": "sound speeds, the Debye temperature, and rough estimates of the thermal conductivity", "method": {"name": "Christoffel's equation for sound, starting from the crystal as relaxed in vdW-DF3-opt2", "program": "VASP 6.6.1", "run_in": "vdW-DF3-opt2", "by_quantity": ["Debye temperature, longitudinal speed of sound, transverse speed of sound: vdW-DF3-opt2, from the elastic constants"], "in_general": "The elastic constants, from strained cells in the ground state's own method, give the speeds and the Debye temperature. Cahill's model gives the conductivity of a glass, and Slack's formula a rough one for the crystal, with no scattering calculated and the anharmonicity guessed from Poisson's ratio. In our test on 51 measured crystals, with r²SCAN's elastic constants, Slack's was typically off by a factor of 2.6, either way. The ground state's own program gives the stresses. Our own scripts fit the elastic constants to them, and apply the published formulas."}, "structure": {"origin_choice": 2, "cell": {"a": 3.546, "c": 8.062}, "sites": [["Zr", "2c", 0.25, 0.25, 0.2705], ["Si", "2a", 0.75, 0.25, 0], ["S", "2c", 0.25, 0.25, 0.6209]], "relaxed_in": "vdW-DF3-opt2", "starting_structure": "a measured one from the Crystallography Open Database"}, "values": {"longitudinal_sound_speed_of_a_polycrystal_in_km/s": 7.27, "shear_sound_speed_of_a_polycrystal_in_km/s": 4.38, "Debye_mean_of_the_sound_speeds_in_km/s": 4.82, "highest_sound_speed_in_any_direction_in_km/s": 7.8, "lowest_sound_speed_in_any_direction_in_km/s": 4.08, "acoustic_impedance_of_a_polycrystal_in_MRayl": 36.1, "Debye_temperature_from_the_elastic_constants_in_K": 559, "least_lattice_thermal_conductivity_at_300_K_by_Cahill's_model_in_W/(m_K)": 1.11, "lattice_thermal_conductivity_at_300_K_by_Slack's_formula_in_W/(m_K)": null}, "notes_on_the_results": {"notes": ["Sound, from the elastic constants by VASP's vdW-DF3-opt2: in a polycrystal 7.27 km/s lengthwise and 4.38 in shear, from a bulk modulus of 136 GPa, a shear modulus of 94.9 GPa and a density of 4.96 g/cm³. Its acoustic impedance is 36.1 MRayl.", "The three waves' speeds in km/s are 7.28, 5.15 and 4.23 along a; 6.78, 4.23 and 4.23 along c. Over all directions they range from 4.08 to 7.80.", "Debye temperature: 559 K, from a mean speed of 4.82 km/s, which is over the single crystal's directions and weights the slowest waves most.", "Cahill's model gives 1.11 W/(m K) at 300 K for the conductivity that its lattice would have as a glass, which is roughly the least that it could have.", "In vdW-DF3-opt2 it is a metal, whose electrons carry and scatter heat, so Slack's estimate is left out."]}, "run_times": {"this_calculation": ["The learned potential PET-OMat, finite-difference Hessian to precondition DFT's relaxation, 4 runs (6 atoms): 10 to 11 s each on 4 vCPUs (AMD EPYC), summing to 43 s.", "VASP, vdW-DF3-opt2 relaxation in a fixed cell for the elastic constants, 4 runs (6 atoms, 3,249 k-points, 3 steps): 6.7 to 27 min each on 16 vCPUs, summing to 57 min.", "Together these used 15 vCPU-hours."]}}